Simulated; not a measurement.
{"material": "AlN with Ga on 8.33% of the cation sites and Gd on 8.33% of the cation sites, stress-free", "wanted": "its permittivity, stiffness and piezoelectric constants", "series": ["AlN with 4 X on cation sites and 4 Gd on cation sites, in a cell of 48 formula units, stress-free: the element X changes", "AlN with 4 Ga on cation sites and 4 X on cation sites, in a cell of 48 formula units, stress-free: the element X changes", "AlN with n Ga on cation sites and n Gd on cation sites, in a cell of 48 formula units, stress-free: the number n changes"], "method": "Plane-wave PAW DFT in our DFT code, at 0 K, in a neutral periodic cell of 48 formula units, Al40Ga4Gd4N48, with a smooth cutoff centred at 570 eV (510 in HSE06). Structures were searched with the learned potential PET-MAD, and relaxed on the forces of r²SCAN+rVV10. The cations are in one fixed quasi-random arrangement. The cell's a and c are relaxed, and it keeps its hexagonal shape. The 4f shell of Gd is held in the core. Values in r²SCAN, PBEsol, LDA and HSE06 are each relaxed again in that functional, on its own lattice. Gaps are between the last filled and the first empty level on four k-points that include Γ, after a search for lower electronic states. Optical permittivities and Born charges are by perturbation theory, on k-points that our DFT code refines. The ions' harmonic response, the stiffness and the Berry phases are by finite differences on the k-point (¼, ¼, ¼), and in HSE06 on those four points.", "definitions": "Permittivities are relative and at fixed strain, stiffnesses are at fixed field, and piezoelectric constants are the proper ones. All are those of one domain, with no part from moving walls, hopping defects or a change of phase. Axis 3 is c, from a cation to the anion that it bonds along c, and the tensors are averaged about it. d33f = e33/C33 and e31f = e31 − e33·C13/C33 are a clamped film's, kt² = e33²/(e33² + ε₀·ε33·C33), and the sound speed is the longitudinal one at open circuit. The effective polar frequency is that at which one vibration with all the Born charges' strength would give the ions' part of the permittivity. The shifts are means along axis 3, for a field or a strain along it, and linearity is tested only there. Coordinations are Hoppe's effective ones.", "known_errors": ["Mean errors of r²SCAN+rVV10 against measurements at room temperature, with marks that were set beforehand: undoped wurtzites' stiffness, 5% on 15 values (mark 10%); undoped wurtzites' piezoelectric constants, 17% on 6 values (mark 20%); undoped wurtzites' static permittivity, 8% on 5 values (mark 15%); AlScN's stiffness, 5% on 14 values (mark 10%) and 8% on 6 changes with doping (mark 50%); AlScN's piezoelectric constants e, 10% on 11 values (mark 20%) and 22% on 2 changes with doping (mark 50%); AlScN's piezoelectric constants d, 13% on 7 values (mark 30%); d33 in wurtzite alloys other than AlScN, 57% on 4 values (mark 30%), which misses; their gain in d33, 37% on 6 changes with doping (mark 50%); AlN alloys' coupling, 36% on 7 values (mark 30%) and 65% on 2 changes with doping (mark 50%), which misses; AlN alloys' sound speed, 6% on 5 values (mark 7%) and 20% on 3 changes with doping (mark 50%); AlN alloys' static permittivity, 19% on 8 values (mark 20%); wurtzites' optical permittivity, 12% on 11 values (mark 10%) and 37% on 5 changes with doping (mark 50%), which misses.", "For AlN and its alloys alone, the sizes were off by these amounts: static permittivity −35 to +15% (9 values); constants e −13 to +24% (14 values); constants d −22 to +28% (9 values); coupling −4 to +94% (7 values); stiffness −16 to +14% (19 values); optical permittivity −6 to −3% (3 values).", "Most alloys' measured values are films' or resonators', and laboratories differ by up to about half, so that error may not all be the method's. Strained films, GaN's piezoelectric constants and hosts other than AlN, GaN and ZnO weren't checked against measurements.", "Against denser k-meshes, in three alloys, the semilocal permittivities, stiffnesses and e33 moved by 0.2% at most, and the shears' e by under 2%.", "In 8 polar cells VASP, along our DFT code's patterns of shifts, differed on average by 12.6% in the ions' part of ε33, 1.2% in e33 and 0.3% in C33.", "In 12 nitride alloys, the standard deviation between two or three quasi-random arrangements was 0 to 8% in e33, 1 to 12% in d33f and 0 to 5% in ε33."], "phases": {"wurtzite": {"static_permittivity_33": {"r²SCAN+rVV10": 10.24, "r²SCAN": 10.27, "PBEsol": 10.92, "LDA": 10.65, "HSE06": 10.18}, "static_permittivity_11": {"r²SCAN+rVV10": 8.79, "r²SCAN": 8.81, "PBEsol": 9.31, "LDA": 9.11, "HSE06": 8.68}, "optical_permittivity_33": {"r²SCAN+rVV10": 4.77, "r²SCAN": 4.75, "PBEsol": 5.21, "LDA": 5.1, "HSE06": 4.63}, "optical_permittivity_11": {"r²SCAN+rVV10": 4.65, "r²SCAN": 4.63, "PBEsol": 5.06, "LDA": 4.97, "HSE06": 4.51}, "e33_C_per_m2": {"r²SCAN+rVV10": 1.49, "r²SCAN": 1.43, "PBEsol": 1.56, "LDA": 1.62, "HSE06": 1.5}, "e31_C_per_m2": {"r²SCAN+rVV10": -0.57, "r²SCAN": -0.54, "PBEsol": -0.59, "LDA": -0.62, "HSE06": -0.57}, "e15_C_per_m2": {"r²SCAN+rVV10": -0.38, "r²SCAN": -0.36, "PBEsol": -0.39, "LDA": -0.41, "HSE06": -0.37}, "d33_pm_per_V": {"r²SCAN+rVV10": 6.1, "r²SCAN": 5.8, "PBEsol": 7.1, "LDA": 7.1, "HSE06": 6.3}, "d31_pm_per_V": {"r²SCAN+rVV10": -2.6, "r²SCAN": -2.5, "PBEsol": -3.0, "LDA": -3.0, "HSE06": -2.6}, "d15_pm_per_V": {"r²SCAN+rVV10": -3.8, "r²SCAN": -3.6, "PBEsol": -4.3, "LDA": -4.4, "HSE06": -3.7}, "d33f_pm_per_V": {"r²SCAN+rVV10": 4.39, "r²SCAN": 4.25, "PBEsol": 4.98, "LDA": 4.94, "HSE06": 4.48}, "e31f_C_per_m2": {"r²SCAN+rVV10": -1.06, "r²SCAN": -1.01, "PBEsol": -1.15, "LDA": -1.2, "HSE06": -1.08}, "thickness_coupling_kt2_percent": {"r²SCAN+rVV10": 6.7, "r²SCAN": 6.3, "PBEsol": 7.4, "LDA": 7.8, "HSE06": 7.0}, "C33_GPa": {"r²SCAN+rVV10": 338, "r²SCAN": 337, "PBEsol": 313, "LDA": 328, "HSE06": 335}, "C11_GPa": {"r²SCAN+rVV10": 349, "r²SCAN": 348, "PBEsol": 326, "LDA": 342, "HSE06": 349}, "C12_GPa": {"r²SCAN+rVV10": 138, "r²SCAN": 135, "PBEsol": 133, "LDA": 141, "HSE06": 137}, "C13_GPa": {"r²SCAN+rVV10": 112, "r²SCAN": 110, "PBEsol": 111, "LDA": 117, "HSE06": 113}, "C44_GPa": {"r²SCAN+rVV10": 99, "r²SCAN": 100, "PBEsol": 91, "LDA": 95, "HSE06": 101}, "sound_speed_along_c_km_per_s": {"r²SCAN+rVV10": 9.32, "r²SCAN": 9.31, "PBEsol": 9.02, "LDA": 9.15, "HSE06": 9.29}, "gap_eV": {"r²SCAN+rVV10": 3.76, "r²SCAN": 3.77, "PBEsol": 3.11, "LDA": 3.33, "HSE06": 4.53}, "lattice_constants_A": {"r²SCAN+rVV10": [3.17, 5.066], "r²SCAN": [3.175, 5.074], "PBEsol": [3.177, 5.071], "LDA": [3.152, 5.031], "HSE06": [3.173, 5.062]}, "what_explains_them_in_r²SCAN+rVV10": {"c_over_a": 1.598, "mean_u": 0.3823, "least_and_most_buckling_of_a_column_A": [0.4, 0.67], "volume_per_cation_site_A3": 22.04, "density_g_per_cm3": 4.173, "by_element": {"Al": {"coordination": 4.0, "bond_A": 1.9, "bader_charge_e": 2.49, "born_charge_11_33_e": [2.57, 2.71], "shift_against_N_pm_per_MV_per_cm": 0.23, "shift_against_N_pm_per_percent_of_strain": 0.85}, "Ga": {"coordination": 4.0, "bond_A": 1.963, "bader_charge_e": 1.64, "born_charge_11_33_e": [2.6, 2.74], "shift_against_N_pm_per_MV_per_cm": 0.25, "shift_against_N_pm_per_percent_of_strain": 1.08}, "Gd": {"coordination": 4.0, "bond_A": 2.207, "bader_charge_e": 1.84, "born_charge_11_33_e": [3.17, 3.26], "shift_against_N_pm_per_MV_per_cm": 0.31, "shift_against_N_pm_per_percent_of_strain": 2.28}, "N": {"coordination": 3.8, "bond_A": 1.911, "bader_charge_e": -2.37, "born_charge_11_33_e": [-2.62, -2.76]}}, "largest_shear_stress_that_the_held_shape_leaves_GPa": 0.4, "effective_polar_frequency_11_33_per_cm": [620, 567], "ions'_part_of_the_permittivity_33": {"linear": 5.46, "between fields of ±1 MV/cm": 5.46}, "with_the_ions_clamped": {"e33_C_per_m2": -0.53, "C33_GPa": 438}, "ions'_part_of_e33_C_per_m2": {"linear": 2.01, "between strains of ±0.5%": 2.01}}}}, "changes": {"from": "AlN, stress-free", "the wurtzite phase's static permittivity along c": {"r²SCAN+rVV10": 1.09, "r²SCAN": 1.1, "PBEsol": 1.13, "LDA": 1.12, "HSE06": 1.03, "methods_agree_on_the_sign": "yes"}, "the wurtzite phase's e33, in C/m²": {"r²SCAN+rVV10": -0.02, "r²SCAN": -0.03, "PBEsol": -0.03, "LDA": -0.02, "HSE06": -0.03, "methods_agree_on_the_sign": "yes"}, "the wurtzite phase's d33 with its plane clamped, in pm/V": {"r²SCAN+rVV10": 0.47, "r²SCAN": 0.44, "PBEsol": 0.5, "LDA": 0.51, "HSE06": 0.46, "methods_agree_on_the_sign": "yes"}, "the wurtzite phase's thickness coupling kt², in %": {"r²SCAN+rVV10": -0.1, "r²SCAN": -0.1, "PBEsol": -0.2, "LDA": -0.1, "HSE06": -0.1, "methods_agree_on_the_sign": "too close to tell"}, "the wurtzite phase's C33, in GPa": {"r²SCAN+rVV10": -46, "r²SCAN": -47, "PBEsol": -41, "LDA": -43, "HSE06": -46, "methods_agree_on_the_sign": "yes"}}, "r²SCAN+rVV10_structure_of_the_wurtzite_phase": {"cell_A": [[9.51, 0.0, 0.0], [0.0, 10.982, 0.0], [0.0, 0.0, 10.132]], "fractional_positions": {"Al": "0.0002 0.0011 0.9996; 0.1642 0.2463 0.9992; 0.9982 0.1605 0.2491; 0.1652 0.4078 0.2423; 0.9962 0.9999 0.5000; 0.1582 0.2462 0.4972; 0.0007 0.1651 0.7496; 0.1630 0.4130 0.7579; 0.0067 0.5052 0.9949; 0.1591 0.7573 0.9965; 0.0042 0.6776 0.2472; 0.1631 0.9264 0.2487; 0.9973 0.5005 0.5080; 0.1638 0.7587 0.5043; 0.0006 0.6688 0.7510; 0.1651 0.9208 0.7501; 0.3315 0.0024 0.9996; 0.5006 0.2445 0.0007; 0.3303 0.1684 0.2477; 0.5051 0.3987 0.2427; 0.5078 0.2438 0.4960; 0.3319 0.1675 0.7489; 0.3333 0.4881 0.9982; 0.5006 0.7578 0.9899; 0.4971 0.9284 0.2495; 0.4997 0.7589 0.5155; 0.4996 0.9230 0.7506; 0.8342 0.2448 0.9939; 0.6693 0.1585 0.2500; 0.6706 0.9985 0.4995; 0.8331 0.2474 0.5088; 0.6668 0.1643 0.7490; 0.8368 0.4152 0.7521; 0.6648 0.4981 0.9899; 0.8374 0.7529 0.9943; 0.8388 0.9197 0.2484; 0.6709 0.4969 0.5167; 0.8353 0.7505 0.5098; 0.6681 0.6692 0.7505; 0.8344 0.9187 0.7500", "Ga": "0.3321 0.0032 0.4991; 0.5012 0.4101 0.7570; 0.3296 0.6697 0.7605; 0.6673 0.0001 0.0013", "Gd": "0.3257 0.6655 0.2330; 0.3347 0.4937 0.4987; 0.8419 0.4136 0.2493; 0.6639 0.6729 0.2529", "N": "0.9997 0.0026 0.1884; 0.1596 0.2436 0.1876; 0.9941 0.1633 0.4402; 0.1374 0.4047 0.4279; 0.9992 0.0010 0.6885; 0.1655 0.2503 0.6880; 0.0012 0.1645 0.9365; 0.1641 0.4109 0.9426; 0.0304 0.5197 0.1786; 0.1460 0.7729 0.1798; 0.0000 0.6672 0.4417; 0.1601 0.9210 0.4385; 0.0037 0.5019 0.6965; 0.1616 0.7557 0.6933; 0.0007 0.6689 0.9354; 0.1665 0.9211 0.9374; 0.3296 0.0059 0.1905; 0.5034 0.2352 0.1888; 0.3320 0.1749 0.4373; 0.5311 0.4031 0.4301; 0.3317 0.0022 0.6928; 0.5002 0.2436 0.6854; 0.3321 0.1676 0.9389; 0.5006 0.4092 0.9451; 0.3370 0.4647 0.1872; 0.4975 0.7800 0.1697; 0.3341 0.6905 0.4549; 0.5051 0.9192 0.4402; 0.3286 0.4976 0.7170; 0.5008 0.7559 0.7031; 0.3296 0.6648 0.9590; 0.4951 0.9227 0.9352; 0.6693 0.9970 0.1957; 0.8332 0.2256 0.1793; 0.6728 0.1620 0.4407; 0.8337 0.4160 0.4720; 0.6681 0.9994 0.6888; 0.8338 0.2475 0.6966; 0.6658 0.1686 0.9356; 0.8384 0.4159 0.9449; 0.6478 0.4896 0.1708; 0.8518 0.7620 0.1796; 0.6643 0.6662 0.4768; 0.8339 0.9127 0.4403; 0.6688 0.5000 0.7038; 0.8363 0.7524 0.6963; 0.6677 0.6689 0.9415; 0.8374 0.9178 0.9371"}}, "run_times": ["one phase's search with PET-MAD, and its r²SCAN+rVV10 relaxations in our DFT code, 2 runs (96 atoms): 128 to 154 s each on 8 vCPUs (Intel Xeon).", "r²SCAN+rVV10 relaxations and responses to fields and strains, for 1 phase, in our DFT code (96 atoms): 596 s on 16 vCPUs (AMD EPYC).", "the phases relaxed again in r²SCAN, in our DFT code, with steps from PET-MAD (96 atoms): 216 s on 8 vCPUs (Intel Xeon).", "r²SCAN relaxations and responses to fields and strains, for 1 phase, in our DFT code (96 atoms): 359 s on 16 vCPUs (AMD EPYC).", "the phases relaxed again in PBEsol, in our DFT code, with steps from PET-MAD (96 atoms): 203 s on 8 vCPUs (Intel Xeon).", "PBEsol relaxations and responses to fields and strains, for 1 phase, in our DFT code (96 atoms): 436 s on 16 vCPUs (AMD EPYC).", "the phases relaxed again in LDA, in our DFT code, with steps from PET-MAD (96 atoms): 44 s on 8 vCPUs (Intel Xeon).", "LDA relaxations and responses to fields and strains, for 1 phase, in our DFT code (96 atoms): 379 s on 16 vCPUs (AMD EPYC).", "HSE06 relaxations and responses to fields and strains, for 1 phase, in our DFT code (96 atoms): 6,710 s on 16 vCPUs (Intel Xeon)."]}